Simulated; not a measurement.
{"formula": "C17H18O3", "space_group": "P-1", "property": "relaxed structure and formation energy", "method": {"name": "r²SCAN+rVV10", "program": "dft", "known_error": "On molecular and organic crystals with hydrogen in our tests, none with a Hubbard U, it put 14 formation energies 0.1 eV per atom below their measured enthalpies, and made volumes 5% too small, on average. Its competing phases and elements may have used any of our builds. Put on one zero, their energies agreed within 0.13 meV per atom in nine of ten, but about one magnetic run in fifty ended in another state."}, "notes": ["The hull is built from a list of measured and predicted phases of these elements, in the same method. Most of those were relaxed by a learned potential and then loosely by DFT, which in a few left the potential's cell as it was.", "The formation energy leaves out zero-point energy, which matters with so much hydrogen.", "The cohesive energy is relative to free atoms, and not to free molecules.", "An organic compound can lie far above the hull and still keep, since its bonds change only over high barriers.", "The groups are judged by their atoms' distances, and leave out bonds to metals.", "A label such as C1 counts that element's sites, in the structure's order.", "The formation energy is relative to graphite, H₂ molecules and O₂ molecules.", "Our list of phases has no other structure of this formula, so none was compared.", "In a crystal of molecules, the gap in r²SCAN+rVV10 was typically 35 to 45% narrower than by G₀W₀ in our tests."], "values": {"formation_energy_eV_per_atom": -0.164, "energy_above_hull_meV_per_atom": 191, "cohesive_energy_eV_per_atom": 4.94, "band_gap_eV": 2.55, "gap_is_direct": false, "least_direct_gap_eV": 2.71, "density_g_per_cm3": 1.37, "volume_Å3_per_atom": 8.65, "magnetic_order": "none", "covalent_groups_of_non_metals_per_formula_unit": {"C17H18O3": 1}, "dimensions_of_bonding": 0, "is_polar": false, "nearest_neighbours_Å": {"C–H": 1.08, "C–O": 1.21, "C–C": 1.33}, "neighbours": {"C1, C4, C5, C11, C13, C15 and C16": "1 H at 1.08 to 1.09 Å and 2 C at 1.33 to 1.48 Å (C–C–C 108 to 121°)", "C2 and C3": "2 H at 1.09 to 1.10 Å (107° apart) and 2 C at 1.51 to 1.54 Å (C–C–C 104 to 106°)", "C6": "1 H at 1.10 Å, 1 O at 1.44 Å and 2 C at 1.48 and 1.54 Å", "C7 and C9": "3 C at 1.35 to 1.51 Å", "C8": "4 C (1 at 1.51, 1 at 1.53 and 2 at 1.54 Å)", "C10": "2 O at 1.21 and 1.36 Å and 1 C at 1.47 Å", "C12": "2 C at 1.35 and 1.51 Å and 1 O at 1.35 Å", "C14": "3 H at 1.09 Å and 1 C at 1.53 Å", "C17": "3 H at 1.09 Å and 1 O at 1.43 Å", "H1, H2, H3, H4, H5, H6, H7, H8, H9, H10, H11, H12, H13, H14, H15, H16, H17 and H18": "1 C at 1.08 to 1.10 Å", "O1 and O3": "2 C at 1.35 to 1.44 Å (109 to 118° apart)", "O2": "1 C at 1.21 Å"}, "lowest_mixture_of_other_formulas": [{"formula": "CH4", "space_group": "I-43m", "share_of_atoms": 0.395, "formation_energy_eV_per_atom": -0.258, "structure_is_from": "the Materials Project"}, {"formula": "C", "share_of_atoms": 0.368}, {"formula": "H2O", "space_group": "R-3", "share_of_atoms": 0.237, "formation_energy_eV_per_atom": -1.067, "structure_is_from": "the Materials Project"}], "energy_above_that_mixture_meV_per_atom": 191}, "structure": {"cell": {"a": 6.182, "b": 9.144, "c": 11.666, "alpha": 87.42, "beta": 88.63, "gamma": 86.6}, "sites": [["C", "2i", 0.0272, 0.252, 0.4312], ["C", "2i", 0.0224, 0.915, 0.1997], ["C", "2i", 0.0643, 0.8701, 0.3262], ["C", "2i", 0.0695, 0.2607, 0.3137], ["C", "2i", 0.0738, 0.5889, 0.154], ["C", "2i", 0.0915, 0.31, 0.9027], ["C", "2i", 0.1436, 0.1949, 0.6314], ["C", "2i", 0.1672, 0.1731, 0.8364], ["C", "2i", 0.1931, 0.2136, 0.5088], ["C", "2i", 0.2078, 0.6608, 0.9795], ["C", "2i", 0.2481, 0.5719, 0.0853], ["C", "2i", 0.2615, 0.2256, 0.7222], ["C", "2i", 0.2785, 0.2296, 0.2707], ["C", "2i", 0.3323, 0.0824, 0.9091], ["C", "2i", 0.4023, 0.1813, 0.464], ["C", "2i", 0.4444, 0.1893, 0.3464], ["C", "2i", 0.4664, 0.4229, 0.6468], ["H", "2i", 0.0261, 0.9684, 0.8088], ["H", "2i", 0.0617, 0.7112, 0.7451], ["H", "2i", 0.0485, 0.5387, 0.2386], ["H", "2i", 0.1046, 0.963, 0.3758], ["H", "2i", 0.1369, 0.7258, 0.5363], ["H", "2i", 0.1665, 0.8968, 0.1451], ["H", "2i", 0.2013, 0.7886, 0.3332], ["H", "2i", 0.2365, 0.3679, 0.9211], ["H", "2i", 0.2549, 0.042, 0.9884], ["H", "2i", 0.3114, 0.2351, 0.179], ["H", "2i", 0.3087, 0.4746, 0.6231], ["H", "2i", 0.3957, 0.5046, 0.1], ["H", "2i", 0.3981, -0.0119, 0.8626], ["H", "2i", 0.3932, 0.8373, 0.6866], ["H", "2i", 0.4658, 0.1481, 0.9316], ["H", "2i", 0.4385, 0.4984, 0.3124], ["H", "2i", 0.4493, 0.6149, 0.4308], ["H", "2i", 0.4699, 0.856, 0.4775], ["O", "2i", 0.008, 0.7314, 0.9886], ["O", "2i", 0.3208, 0.6752, 0.8937], ["O", "2i", 0.4386, 0.305, 0.7294]], "relaxed_in": "r²SCAN+rVV10", "before_relaxation": {"source": "a measured one from the Crystallography Open Database", "space_group": "P-1", "cell": {"a": 6.262, "b": 9.355, "c": 11.752, "alpha": 87.53, "beta": 88.24, "gamma": 86.45}, "sites": [["C", "2i", 0.0249, 0.2521, 0.4332], ["C", "2i", 0.0247, 0.9121, 0.1981], ["C", "2i", 0.0648, 0.8734, 0.3249], ["C", "2i", 0.0673, 0.2633, 0.3166], ["C", "2i", 0.0754, 0.5926, 0.1552], ["C", "2i", 0.0899, 0.3091, 0.9011], ["C", "2i", 0.1392, 0.1923, 0.6321], ["C", "2i", 0.163, 0.1747, 0.8357], ["C", "2i", 0.1882, 0.2114, 0.5092], ["C", "2i", 0.2068, 0.6605, 0.9807], ["C", "2i", 0.2463, 0.5745, 0.0863], ["C", "2i", 0.2546, 0.2242, 0.721], ["C", "2i", 0.2735, 0.2334, 0.2733], ["C", "2i", 0.3285, 0.0857, 0.9066], ["C", "2i", 0.3946, 0.1807, 0.4642], ["C", "2i", 0.4367, 0.1918, 0.3474], ["C", "2i", 0.4495, 0.4232, 0.6509], ["H", "2i", 0.012, 0.9839, 0.813], ["H", "2i", 0.0449, 0.7086, 0.7338], ["H", "2i", 0.0607, 0.5492, 0.2294], ["H", "2i", 0.0904, 0.96, 0.3668], ["H", "2i", 0.1168, 0.7277, 0.5381], ["H", "2i", 0.1542, 0.8869, 0.151], ["H", "2i", 0.1896, 0.8038, 0.3333], ["H", "2i", 0.218, 0.3641, 0.9147], ["H", "2i", 0.2604, 0.0512, 0.9779], ["H", "2i", 0.3028, 0.2414, 0.1935], ["H", "2i", 0.3051, 0.4654, 0.6367], ["H", "2i", 0.3721, 0.516, 0.1025], ["H", "2i", 0.3852, 0.0037, 0.8635], ["H", "2i", 0.4223, 0.8292, 0.6818], ["H", "2i", 0.4457, 0.1453, 0.9238], ["H", "2i", 0.4673, 0.507, 0.3128], ["H", "2i", 0.4801, 0.6032, 0.4215], ["H", "2i", 0.4927, 0.8481, 0.4859], ["O", "2i", 0.0091, 0.73, 0.99], ["O", "2i", 0.3177, 0.6728, 0.8954], ["O", "2i", 0.4358, 0.2981, 0.7244]]}}, "measured": ["Measured at 90 K: a = 6.262 Å, b = 9.355 Å, c = 11.752 Å, α = 87.53°, β = 88.24° and γ = 86.45° (Dange et al., Chem. Sci., 2015; COD 1529260). The relaxed volume is 4.2% smaller. In the measured cell, the relaxed fractional coordinates put every atom but H within 0.12 Å of its measured place, and every H within 0.25 Å. A measured place of H is often rough, above all where it was found with X-rays, which hardly see H and put it too near the atom that it is bonded to."], "notes_on_the_results": {"notes": ["DFT reaches this structure both by itself and after a learned potential has taken the relaxation's first steps. No distortion of lower symmetry was looked for, except any that an order of spins or orbitals brings, so the crystal may be unstable against one.", "The strongest bonds, judged by their lengths, form separate C₁₇H₁₈O₃ groups, and the shortest contact between those is H–H at 2.29 Å. Between atoms other than H it is C–O at 3.22 Å.", "No moments survive from a start with parallel spins.", "The band gap is indirect, from the zone-boundary point k = (0, 0.5, 0) to the zone-boundary point k = (0.5, 0.5, 0). The least direct gap lies at the zone-boundary point k = (0, 0.5, 0). Here k is in the reciprocal axes of the conventional cell."]}, "run_times": {"relaxation_and_ground_state": ["The learned potential PET-MAD, first guess at the structure, which DFT may not use (76 atoms): 31 s on 4 vCPUs (Intel Xeon).", "r²SCAN+rVV10 single point, 2 runs (76 atoms, spin-polarised): 6 s (12 k-points) and 14 s (16 k-points) on 16 vCPUs.", "r²SCAN+rVV10 relaxation, 4 runs (76 atoms): from 15 s (12 k-points, 13 steps) to 27 s (12 k-points, 8 steps) on 16 vCPUs, summing to 74 s.", "r²SCAN+rVV10 single point with band energies, 2 runs (76 atoms, 16 k-points): 16 s (bands at 85 k-points) and 19 s (bands at 30 k-points) on 16 vCPUs.", "Together these used 36 vCPU-minutes."]}}